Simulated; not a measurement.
{"material": "amorphous La₀.₇Ca₀.₃O₁.₃₅ on GaN", "family": "amorphous insulators on GaN and silicon carbide", "design": {"channel": "GaN", "host": "La", "guest": "Ca", "share": 0.3, "nitrogen": 0}, "what": "one periodic stack of amorphous La₀.₇Ca₀.₃O₁.₃₅ and GaN(0001), with two interfaces", "formula": "Ca13Ga120La30H18N120O67", "method": "Quenched from the melt with the learned potential PET-MAD, and partly relaxed in r²SCAN with the channel's inner planes held. The barriers use this stack's line-up, HSE06 edges for the channel, and dielectric-dependent PBE0 edges for the vibrating glass. The channel is two mirrored halves, whose backs are capped with hydrogen and face each other across a gap.", "check_against_measurements": {"summary": "Barriers for holes were compared with 18 photoemission values from three groups, mostly of simple oxides on GaN. A change of insulator within one group's values was 0.63 eV off, against 1.03 eV for predicting no change, but among the metal oxides alone it was hardly better than predicting no change. Barriers for electrons failed the same check (1.6 eV off, no better than no change), and oxynitrides, the interface's own dipole and the other properties are unchecked.", "properties": {"barrier for holes": {"bar": "missed, with an error in a change of 0.63 eV, where 0.5 was allowed and predicting no change gives 1.03", "least_change_taken_as_resolved": "0.65 eV"}}, "failed": {"barrier for electrons": "an error in a change of 1.63 eV, against a bar of 0.50 and 1.60 for predicting no change"}}, "known_limit": "Against 12 measured cases on GaN and SiC, ten of this method's conduction edges were within about 0.8 eV, as often high as low. MgO's was about 3 eV too low, and that of an oxide of Al and Ti 1.5 eV too high. So a change in the barrier for electrons between insulators was no better than predicting none.", "caveats": ["By our own rule, a cell is partly crystallised if its cations' strongest Bragg peak is over half a perfect crystal's. Glassy ones have 0.15 to 0.4 of it, and some lie between.", "The hybrid's gaps of these glasses can miss those of real films by about 2 eV either way. Silica's is 9.9 eV against a measured 8.9 (Afanas'ev and Stesmans, 2000), and MgO's barriers on GaN are 2.3 eV for holes and 0.1 for electrons, against a measured 1.2 and 2.8 (Supardan and colleagues, 2019)."], "against_photoemission": "This very pair wasn't compared. In the check's La₂O₃ on GaN, the barrier for holes is 0.97 eV below one group's measured value. This design may miss by another amount.", "quench_ps": 13.8, "partly_crystallised": false, "strongest_bragg_peak_of_the_cations": 0.476, "barriers_ev": {"electrons": 1.178, "holes": 0.606}, "r2scan_gap_at_one_k_point_ev": 2.098, "largest_force_left_ev_angstrom": 0.232, "structure_from_learned_potential": {"lattice_angstrom": [[9.567, 5.524, 0.0], [-9.567, 5.524, 0.0], [0.0, 0.0, 49.02]], "sites_fractional": [["Ga", 0.9954, 0.4952, 0.5613], ["Ga", 0.1739, 0.8336, 0.5728], ["Ga", 0.9947, 0.9966, 0.5732], ["Ga", 0.1728, 0.3449, 0.5728], ["Ga", 0.3401, 0.6683, 0.5712], ["Ga", 0.3191, 0.1604, 0.5726], ["Ga", 0.5105, 0.4939, 0.5734], ["Ga", 0.6587, 0.8247, 0.5736], ["Ga", 0.5048, 0.0067, 0.572], ["Ga", 0.6724, 0.3285, 0.5737], ["Ga", 0.8465, 0.673, 0.5719], ["Ga", 0.8361, 0.1604, 0.5752], ["N", 0.1668, 0.6626, 0.5586], ["N", 0.3343, 0.0014, 0.5593], ["N", 0.1587, 0.1698, 0.5596], ["N", 0.345, 0.5023, 0.5595], ["N", 0.5004, 0.8371, 0.5588], ["N", 0.4993, 0.3222, 0.5605], ["N", 0.6731, 0.6648, 0.5601], ["N", 0.827, 0.9924, 0.5599], ["N", 0.6763, 0.1678, 0.5593], ["N", 0.8298, 0.4987, 0.558], ["N", 0.0101, 0.839, 0.559], ["N", 0.9995, 0.3292, 0.559], ["Ga", 0.1697, 0.6695, 0.5181], ["Ga", 0.3339, 0.0008, 0.5195], ["Ga", 0.1654, 0.1665, 0.5197], ["Ga", 0.3353, 0.5, 0.5196], ["Ga", 0.5012, 0.8348, 0.5193], ["Ga", 0.4996, 0.3314, 0.5201], ["Ga", 0.667, 0.6668, 0.5199], ["Ga", 0.8321, 0.9987, 0.5201], ["Ga", 0.6685, 0.167, 0.5198], ["Ga", 0.8292, 0.4997, 0.5179], ["Ga", 0.0016, 0.8348, 0.5194], ["Ga", 0.9996, 0.3286, 0.5184], ["N", 0.0, 0.5, 0.5063], ["N", 0.1667, 0.8333, 0.5063], ["N", 0.0, 0.0, 0.5063], ["N", 0.1667, 0.3333, 0.5063], ["N", 0.3333, 0.6667, 0.5063], ["N", 0.3333, 0.1667, 0.5063], ["N", 0.5, 0.5, 0.5063], ["N", 0.6667, 0.8333, 0.5063], ["N", 0.5, 0.0, 0.5063], ["N", 0.6667, 0.3333, 0.5063], ["N", 0.8333, 0.6667, 0.5063], ["N", 0.8333, 0.1667, 0.5063], ["Ga", 0.0, 0.5, 0.4664], ["Ga", 0.1667, 0.8333, 0.4664], ["Ga", 0.0, 0.0, 0.4664], ["Ga", 0.1667, 0.3333, 0.4664], ["Ga", 0.3333, 0.6667, 0.4664], ["Ga", 0.3333, 0.1667, 0.4664], ["Ga", 0.5, 0.5, 0.4664], ["Ga", 0.6667, 0.8333, 0.4664], ["Ga", 0.5, 0.0, 0.4664], ["Ga", 0.6667, 0.3333, 0.4664], ["Ga", 0.8333, 0.6667, 0.4664], ["Ga", 0.8333, 0.1667, 0.4664], ["N", 0.1667, 0.6667, 0.4534], ["N", 0.3333, 1.0, 0.4534], ["N", 0.1667, 0.1667, 0.4534], ["N", 0.3333, 0.5, 0.4534], ["N", 0.5, 0.8333, 0.4534], ["N", 0.5, 0.3333, 0.4534], ["N", 0.6667, 0.6667, 0.4534], ["N", 0.8333, 1.0, 0.4534], ["N", 0.6667, 0.1667, 0.4534], ["N", 0.8333, 0.5, 0.4534], ["N", 0.0, 0.8333, 0.4534], ["N", 1.0, 0.3333, 0.4534], ["Ga", 0.1667, 0.6667, 0.4134], ["Ga", 0.3333, 1.0, 0.4134], ["Ga", 0.1667, 0.1667, 0.4134], ["Ga", 0.3333, 0.5, 0.4134], ["Ga", 0.5, 0.8333, 0.4134], ["Ga", 0.5, 0.3333, 0.4134], ["Ga", 0.6667, 0.6667, 0.4134], ["Ga", 0.8333, 1.0, 0.4134], ["Ga", 0.6667, 0.1667, 0.4134], ["Ga", 0.8333, 0.5, 0.4134], ["Ga", 0.0, 0.8333, 0.4134], ["Ga", 1.0, 0.3333, 0.4134], ["N", 0.0, 0.5, 0.4004], ["N", 0.1667, 0.8333, 0.4004], ["N", 0.0, 0.0, 0.4004], ["N", 0.1667, 0.3333, 0.4004], ["N", 0.3333, 0.6667, 0.4004], ["N", 0.3333, 0.1667, 0.4004], ["N", 0.5, 0.5, 0.4004], ["N", 0.6667, 0.8333, 0.4004], ["N", 0.5, 0.0, 0.4004], ["N", 0.6667, 0.3333, 0.4004], ["N", 0.8333, 0.6667, 0.4004], ["N", 0.8333, 0.1667, 0.4004], ["Ga", 0.0, 0.5, 0.3604], ["Ga", 0.1667, 0.8333, 0.3604], ["Ga", 0.0, 0.0, 0.3604], ["Ga", 0.1667, 0.3333, 0.3604], ["Ga", 0.3333, 0.6667, 0.3604], ["Ga", 0.3333, 0.1667, 0.3604], ["Ga", 0.5, 0.5, 0.3604], ["Ga", 0.6667, 0.8333, 0.3604], ["Ga", 0.5, 0.0, 0.3604], ["Ga", 0.6667, 0.3333, 0.3604], ["Ga", 0.8333, 0.6667, 0.3604], ["Ga", 0.8333, 0.1667, 0.3604], ["N", 0.1667, 0.6667, 0.3474], ["N", 0.3333, 1.0, 0.3474], ["N", 0.1667, 0.1667, 0.3474], ["N", 0.3333, 0.5, 0.3474], ["N", 0.5, 0.8333, 0.3474], ["N", 0.5, 0.3333, 0.3474], ["N", 0.6667, 0.6667, 0.3474], ["N", 0.8333, 1.0, 0.3474], ["N", 0.6667, 0.1667, 0.3474], ["N", 0.8333, 0.5, 0.3474], ["N", 0.0, 0.8333, 0.3474], ["N", 1.0, 0.3333, 0.3474], ["H", 0.3333, 1.0, 0.3266], ["H", 0.1667, 0.1667, 0.3266], ["H", 0.3333, 0.5, 0.3266], ["H", 0.5, 0.8333, 0.3266], ["H", 0.6667, 0.6667, 0.3266], ["H", 0.6667, 0.1667, 0.3266], ["H", 0.8333, 0.5, 0.3266], ["H", 0.0, 0.8333, 0.3266], ["H", 1.0, 0.3333, 0.3266], ["Ga", 0.9949, 0.4933, 0.9985], ["Ga", 0.1728, 0.8396, 0.9967], ["Ga", 0.9777, 0.9698, 0.0035], ["Ga", 0.1642, 0.3261, 0.9968], ["Ga", 0.331, 0.6634, 0.9956], ["Ga", 0.3317, 0.1632, 0.0067], ["Ga", 0.501, 0.5044, 0.9991], ["Ga", 0.6692, 0.8279, 0.0091], ["Ga", 0.5072, 0.0079, 0.9984], ["Ga", 0.6687, 0.344, 0.9976], ["Ga", 0.8397, 0.6826, 0.0033], ["Ga", 0.8343, 0.1586, 0.9993], ["N", 0.1671, 0.6673, 0.01], ["N", 0.3395, 0.9997, 0.0133], ["N", 0.1554, 0.1513, 0.0113], ["N", 0.3289, 0.4965, 0.0115], ["N", 0.5005, 0.8328, 0.0113], ["N", 0.4968, 0.3343, 0.0125], ["N", 0.6653, 0.6608, 0.0165], ["N", 0.8322, 0.9974, 0.0165], ["N", 0.6725, 0.1752, 0.0118], ["N", 0.8343, 0.5079, 0.0124], ["N", 0.0134, 0.8306, 0.0164], ["N", 0.0008, 0.3273, 0.0122], ["Ga", 0.1663, 0.6667, 0.0511], ["Ga", 0.3334, 0.9975, 0.0534], ["Ga", 0.1641, 0.166, 0.0531], ["Ga", 0.3323, 0.5, 0.0517], ["Ga", 0.4969, 0.8328, 0.0529], ["Ga", 0.5022, 0.3355, 0.0532], ["Ga", 0.6663, 0.6639, 0.0554], ["Ga", 0.8346, 0.0022, 0.0555], ["Ga", 0.6678, 0.1684, 0.052], ["Ga", 0.834, 0.5005, 0.0525], ["Ga", 0.0025, 0.8327, 0.0549], ["Ga", 0.0005, 0.3329, 0.0521], ["N", 0.0, 0.5, 0.066], ["N", 0.1667, 0.8333, 0.066], ["N", 0.0, 0.0, 0.066], ["N", 0.1667, 0.3333, 0.066], ["N", 0.3333, 0.6667, 0.066], ["N", 0.3333, 0.1667, 0.066], ["N", 0.5, 0.5, 0.066], ["N", 0.6667, 0.8333, 0.066], ["N", 0.5, 0.0, 0.066], ["N", 0.6667, 0.3333, 0.066], ["N", 0.8333, 0.6667, 0.066], ["N", 0.8333, 0.1667, 0.066], ["Ga", 0.0, 0.5, 0.106], ["Ga", 0.1667, 0.8333, 0.106], ["Ga", 0.0, 0.0, 0.106], ["Ga", 0.1667, 0.3333, 0.106], ["Ga", 0.3333, 0.6667, 0.106], ["Ga", 0.3333, 0.1667, 0.106], ["Ga", 0.5, 0.5, 0.106], ["Ga", 0.6667, 0.8333, 0.106], ["Ga", 0.5, 0.0, 0.106], ["Ga", 0.6667, 0.3333, 0.106], ["Ga", 0.8333, 0.6667, 0.106], ["Ga", 0.8333, 0.1667, 0.106], ["N", 0.1667, 0.6667, 0.119], ["N", 0.3333, 1.0, 0.119], ["N", 0.1667, 0.1667, 0.119], ["N", 0.3333, 0.5, 0.119], ["N", 0.5, 0.8333, 0.119], ["N", 0.5, 0.3333, 0.119], ["N", 0.6667, 0.6667, 0.119], ["N", 0.8333, 1.0, 0.119], ["N", 0.6667, 0.1667, 0.119], ["N", 0.8333, 0.5, 0.119], ["N", 0.0, 0.8333, 0.119], ["N", 1.0, 0.3333, 0.119], ["Ga", 0.1667, 0.6667, 0.1589], ["Ga", 0.3333, 1.0, 0.1589], ["Ga", 0.1667, 0.1667, 0.1589], ["Ga", 0.3333, 0.5, 0.1589], ["Ga", 0.5, 0.8333, 0.1589], ["Ga", 0.5, 0.3333, 0.1589], ["Ga", 0.6667, 0.6667, 0.1589], ["Ga", 0.8333, 1.0, 0.1589], ["Ga", 0.6667, 0.1667, 0.1589], ["Ga", 0.8333, 0.5, 0.1589], ["Ga", 0.0, 0.8333, 0.1589], ["Ga", 1.0, 0.3333, 0.1589], ["N", 0.0, 0.5, 0.172], ["N", 0.1667, 0.8333, 0.172], ["N", 0.0, 0.0, 0.172], ["N", 0.1667, 0.3333, 0.172], ["N", 0.3333, 0.6667, 0.172], ["N", 0.3333, 0.1667, 0.172], ["N", 0.5, 0.5, 0.172], ["N", 0.6667, 0.8333, 0.172], ["N", 0.5, 0.0, 0.172], ["N", 0.6667, 0.3333, 0.172], ["N", 0.8333, 0.6667, 0.172], ["N", 0.8333, 0.1667, 0.172], ["Ga", 0.0, 0.5, 0.2119], ["Ga", 0.1667, 0.8333, 0.2119], ["Ga", 0.0, 0.0, 0.2119], ["Ga", 0.1667, 0.3333, 0.2119], ["Ga", 0.3333, 0.6667, 0.2119], ["Ga", 0.3333, 0.1667, 0.2119], ["Ga", 0.5, 0.5, 0.2119], ["Ga", 0.6667, 0.8333, 0.2119], ["Ga", 0.5, 0.0, 0.2119], ["Ga", 0.6667, 0.3333, 0.2119], ["Ga", 0.8333, 0.6667, 0.2119], ["Ga", 0.8333, 0.1667, 0.2119], ["N", 0.1667, 0.6667, 0.225], ["N", 0.3333, 1.0, 0.225], ["N", 0.1667, 0.1667, 0.225], ["N", 0.3333, 0.5, 0.225], ["N", 0.5, 0.8333, 0.225], ["N", 0.5, 0.3333, 0.225], ["N", 0.6667, 0.6667, 0.225], ["N", 0.8333, 1.0, 0.225], ["N", 0.6667, 0.1667, 0.225], ["N", 0.8333, 0.5, 0.225], ["N", 0.0, 0.8333, 0.225], ["N", 1.0, 0.3333, 0.225], ["H", 0.3333, 1.0, 0.2458], ["H", 0.1667, 0.1667, 0.2458], ["H", 0.3333, 0.5, 0.2458], ["H", 0.5, 0.8333, 0.2458], ["H", 0.6667, 0.6667, 0.2458], ["H", 0.6667, 0.1667, 0.2458], ["H", 0.8333, 0.5, 0.2458], ["H", 0.0, 0.8333, 0.2458], ["H", 1.0, 0.3333, 0.2458], ["O", 0.206, 0.222, 0.8529], ["O", 0.962, 0.0455, 0.909], ["La", 0.4558, 0.1799, 0.6326], ["O", 0.0757, 0.9962, 0.7831], ["La", 0.2249, 0.7866, 0.6911], ["O", 0.9062, 0.6248, 0.9096], ["O", 0.5423, 0.5641, 0.9644], ["O", 0.5922, 0.599, 0.7999], ["O", 0.654, 0.003, 0.6643], ["O", 0.232, 0.4955, 0.9005], ["La", 0.5384, 0.788, 0.7238], ["La", 0.3772, 0.4053, 0.8256], ["O", 0.3355, 0.3743, 0.6658], ["O", 0.2295, 0.776, 0.9006], ["La", 0.0551, 0.2591, 0.8874], ["La", 0.5753, 0.0665, 0.7675], ["O", 0.9138, 0.3534, 0.9033], ["La", 0.1991, 0.438, 0.6929], ["O", 0.9735, 0.9659, 0.6693], ["La", 0.2623, 0.1181, 0.752], ["O", 0.989, 0.2738, 0.6692], ["O", 0.889, 0.7967, 0.8495], ["Ca", 0.7643, 0.5889, 0.8256], ["O", 0.4921, 0.8216, 0.7666], ["O", 0.8713, 0.1595, 0.6121], ["O", 0.7491, 0.5461, 0.7213], ["Ca", 0.0758, 0.8805, 0.6333], ["O", 0.2628, 0.6284, 0.7214], ["O", 0.8103, 0.0892, 0.9643], ["Ca", 0.3972, 0.2191, 0.8781], ["O", 0.7093, 0.3385, 0.611], ["Ca", 0.2647, 0.7808, 0.7565], ["La", 0.7832, 0.8677, 0.8811], ["O", 0.3597, 0.9866, 0.6631], ["Ca", 0.5546, 0.101, 0.6964], ["O", 0.6049, 0.9738, 0.9102], ["O", 0.9971, 0.3539, 0.7309], ["La", 0.0947, 0.5283, 0.8212], ["La", 0.0943, 0.5785, 0.9265], ["O", 0.1552, 0.229, 0.7272], ["La", 0.0926, 0.0559, 0.9446], ["O", 0.5319, 0.4706, 0.6105], ["La", 0.8855, 0.7587, 0.6968], ["La", 0.5822, 0.4706, 0.7614], ["O", 0.8745, 0.112, 0.857], ["La", 0.1123, 0.5902, 0.6251], ["O", 0.3358, 0.5823, 0.831], ["O", 0.5212, 0.0451, 0.6088], ["O", 0.9675, 0.9743, 0.6105], ["Ca", 0.3359, 0.9598, 0.8228], ["O", 0.5655, 0.0202, 0.8146], ["O", 0.5018, 0.2484, 0.7328], ["O", 0.8082, 0.8708, 0.7283], ["La", 0.9343, 0.5217, 0.7434], ["Ca", 0.3459, 0.7006, 0.8719], ["Ca", 0.0563, 0.7551, 0.8692], ["O", 0.4648, 0.5371, 0.7292], ["O", 0.5698, 0.4163, 0.8522], ["La", 0.0946, 0.1955, 0.6349], ["O", 0.9628, 0.4489, 0.9626], ["O", 0.9138, 0.5276, 0.8467], ["O", 0.2751, 0.1277, 0.9173], ["La", 0.7647, 0.4397, 0.8828], ["O", 0.2658, 0.633, 0.6611], ["O", 0.9007, 0.6751, 0.6077], ["La", 0.1976, 0.4135, 0.7596], ["O", 0.4099, 0.9145, 0.7208], ["La", 0.5605, 0.7926, 0.8118], ["O", 0.1034, 0.322, 0.8019], ["La", 0.6113, 0.8553, 0.9461], ["O", 0.6287, 0.3089, 0.6679], ["O", 0.1802, 0.8987, 0.9612], ["O", 0.6967, 0.0677, 0.7281], ["La", 0.7698, 0.9051, 0.6417], ["Ca", 0.7723, 0.219, 0.6434], ["La", 0.7343, 0.5324, 0.6357], ["O", 0.3287, 0.6702, 0.6081], ["O", 0.8582, 0.8217, 0.9747], ["Ca", 0.4068, 0.5475, 0.6313], ["O", 0.3537, 0.3194, 0.7787], ["Ca", 0.4418, 0.865, 0.6346], ["O", 0.6762, 0.6588, 0.6683], ["La", 0.532, 0.4197, 0.6956], ["O", 0.7948, 0.9269, 0.7963], ["O", 0.8196, 0.5647, 0.7799], ["La", 0.6266, 0.0707, 0.8645], ["La", 0.001, 0.0955, 0.8195], ["O", 0.1781, 0.3908, 0.6097], ["O", 0.0647, 0.762, 0.7294], ["O", 0.2626, 0.1374, 0.6098], ["La", 0.3747, 0.9843, 0.9225], ["O", 0.1165, 0.5718, 0.7753], ["O", 0.199, 0.8148, 0.6096], ["La", 0.7472, 0.236, 0.9397], ["O", 0.0101, 0.6837, 0.6621], ["O", 0.6108, 0.7854, 0.6103], ["Ca", 0.353, 0.4878, 0.9385], ["O", 0.2072, 0.7471, 0.8383], ["La", 0.9119, 0.1238, 0.7115], ["Ca", 0.744, 0.6126, 0.9433], ["O", 0.3424, 0.6725, 0.9579], ["O", 0.517, 0.015, 0.9613], ["O", 0.4028, 0.032, 0.8651], ["O", 0.5775, 0.8385, 0.8584], ["O", 0.671, 0.3738, 0.9611], ["O", 0.3489, 0.9945, 0.7764], ["La", 0.8739, 0.8174, 0.7701], ["O", 0.6612, 0.7241, 0.9169], ["O", 0.5978, 0.2295, 0.9015], ["O", 0.1841, 0.2972, 0.9604]]}, "structure_after_r2scan": {"lattice_angstrom": [[9.567, 5.524, 0.0], [-9.567, 5.524, 0.0], [0.0, 0.0, 49.02]], "sites_fractional": [["Ga", 0.9959, 0.4968, 0.5621], ["Ga", 0.1704, 0.83, 0.5733], ["Ga", 0.996, 0.0012, 0.5733], ["Ga", 0.1687, 0.3406, 0.5722], ["Ga", 0.3379, 0.6653, 0.5718], ["Ga", 0.319, 0.1614, 0.5725], ["Ga", 0.5068, 0.4936, 0.5744], ["Ga", 0.6571, 0.825, 0.5734], ["Ga", 0.5035, 0.008, 0.5719], ["Ga", 0.6738, 0.3332, 0.5738], ["Ga", 0.841, 0.6767, 0.5715], ["Ga", 0.8315, 0.1618, 0.5749], ["N", 0.1677, 0.6626, 0.5584], ["N", 0.3311, 0.9999, 0.5594], ["N", 0.1597, 0.1702, 0.5589], ["N", 0.3419, 0.5001, 0.5595], ["N", 0.4977, 0.8365, 0.5591], ["N", 0.4994, 0.324, 0.5606], ["N", 0.6673, 0.664, 0.5596], ["N", 0.826, 0.9939, 0.56], ["N", 0.6736, 0.1703, 0.5591], ["N", 0.8317, 0.5036, 0.5583], ["N", 0.0092, 0.8408, 0.5591], ["N", 0.9962, 0.3289, 0.5586], ["Ga", 0.1697, 0.6693, 0.5183], ["Ga", 0.3333, 0.0004, 0.5199], ["Ga", 0.1655, 0.1666, 0.5195], ["Ga", 0.3353, 0.4999, 0.5198], ["Ga", 0.5007, 0.8346, 0.5196], ["Ga", 0.4996, 0.3318, 0.5205], ["Ga", 0.666, 0.6664, 0.5199], ["Ga", 0.8319, 0.9988, 0.5203], ["Ga", 0.6681, 0.1673, 0.5198], ["Ga", 0.8296, 0.5002, 0.5183], ["Ga", 0.002, 0.8354, 0.5197], ["Ga", 0.9991, 0.3289, 0.5186], ["N", 0.0, 0.5, 0.5063], ["N", 0.1667, 0.8333, 0.5063], ["N", 0.0, 0.0, 0.5063], ["N", 0.1667, 0.3333, 0.5063], ["N", 0.3333, 0.6667, 0.5063], ["N", 0.3333, 0.1667, 0.5063], ["N", 0.5, 0.5, 0.5063], ["N", 0.6667, 0.8333, 0.5063], ["N", 0.5, 0.0, 0.5063], ["N", 0.6667, 0.3333, 0.5063], ["N", 0.8333, 0.6667, 0.5063], ["N", 0.8333, 0.1667, 0.5063], ["Ga", 0.0, 0.5, 0.4664], ["Ga", 0.1667, 0.8333, 0.4664], ["Ga", 0.0, 0.0, 0.4664], ["Ga", 0.1667, 0.3333, 0.4664], ["Ga", 0.3333, 0.6667, 0.4664], ["Ga", 0.3333, 0.1667, 0.4664], ["Ga", 0.5, 0.5, 0.4664], ["Ga", 0.6667, 0.8333, 0.4664], ["Ga", 0.5, 0.0, 0.4664], ["Ga", 0.6667, 0.3333, 0.4664], ["Ga", 0.8333, 0.6667, 0.4664], ["Ga", 0.8333, 0.1667, 0.4664], ["N", 0.1667, 0.6667, 0.4534], ["N", 0.3333, 1.0, 0.4534], ["N", 0.1667, 0.1667, 0.4534], ["N", 0.3333, 0.5, 0.4534], ["N", 0.5, 0.8333, 0.4534], ["N", 0.5, 0.3333, 0.4534], ["N", 0.6667, 0.6667, 0.4534], ["N", 0.8333, 1.0, 0.4534], ["N", 0.6667, 0.1667, 0.4534], ["N", 0.8333, 0.5, 0.4534], ["N", 0.0, 0.8333, 0.4534], ["N", 1.0, 0.3333, 0.4534], ["Ga", 0.1667, 0.6667, 0.4134], ["Ga", 0.3333, 1.0, 0.4134], ["Ga", 0.1667, 0.1667, 0.4134], ["Ga", 0.3333, 0.5, 0.4134], ["Ga", 0.5, 0.8333, 0.4134], ["Ga", 0.5, 0.3333, 0.4134], ["Ga", 0.6667, 0.6667, 0.4134], ["Ga", 0.8333, 1.0, 0.4134], ["Ga", 0.6667, 0.1667, 0.4134], ["Ga", 0.8333, 0.5, 0.4134], ["Ga", 0.0, 0.8333, 0.4134], ["Ga", 1.0, 0.3333, 0.4134], ["N", 0.0, 0.5, 0.4004], ["N", 0.1667, 0.8333, 0.4004], ["N", 0.0, 0.0, 0.4004], ["N", 0.1667, 0.3333, 0.4004], ["N", 0.3333, 0.6667, 0.4004], ["N", 0.3333, 0.1667, 0.4004], ["N", 0.5, 0.5, 0.4004], ["N", 0.6667, 0.8333, 0.4004], ["N", 0.5, 0.0, 0.4004], ["N", 0.6667, 0.3333, 0.4004], ["N", 0.8333, 0.6667, 0.4004], ["N", 0.8333, 0.1667, 0.4004], ["Ga", 0.0, 0.5, 0.3604], ["Ga", 0.1667, 0.8333, 0.3604], ["Ga", 0.0, 0.0, 0.3604], ["Ga", 0.1667, 0.3333, 0.3604], ["Ga", 0.3333, 0.6667, 0.3604], ["Ga", 0.3333, 0.1667, 0.3604], ["Ga", 0.5, 0.5, 0.3604], ["Ga", 0.6667, 0.8333, 0.3604], ["Ga", 0.5, 0.0, 0.3604], ["Ga", 0.6667, 0.3333, 0.3604], ["Ga", 0.8333, 0.6667, 0.3604], ["Ga", 0.8333, 0.1667, 0.3604], ["N", 0.1667, 0.6667, 0.3474], ["N", 0.3333, 1.0, 0.3474], ["N", 0.1667, 0.1667, 0.3474], ["N", 0.3333, 0.5, 0.3474], ["N", 0.5, 0.8333, 0.3474], ["N", 0.5, 0.3333, 0.3474], ["N", 0.6667, 0.6667, 0.3474], ["N", 0.8333, 1.0, 0.3474], ["N", 0.6667, 0.1667, 0.3474], ["N", 0.8333, 0.5, 0.3474], ["N", 0.0, 0.8333, 0.3474], ["N", 1.0, 0.3333, 0.3474], ["H", 0.3333, 1.0, 0.3266], ["H", 0.1667, 0.1667, 0.3266], ["H", 0.3333, 0.5, 0.3266], ["H", 0.5, 0.8333, 0.3266], ["H", 0.6667, 0.6667, 0.3266], ["H", 0.6667, 0.1667, 0.3266], ["H", 0.8333, 0.5, 0.3266], ["H", 0.0, 0.8333, 0.3266], ["H", 1.0, 0.3333, 0.3266], ["Ga", 0.9938, 0.4953, 0.9982], ["Ga", 0.1689, 0.8437, 0.9967], ["Ga", 0.9875, 0.984, 0.0063], ["Ga", 0.1618, 0.3313, 0.9976], ["Ga", 0.3312, 0.6681, 0.9958], ["Ga", 0.3312, 0.1623, 0.0055], ["Ga", 0.4947, 0.5029, 0.9993], ["Ga", 0.6841, 0.828, 0.0029], ["Ga", 0.5053, 0.0091, 0.9983], ["Ga", 0.6668, 0.3464, 0.9979], ["Ga", 0.832, 0.6788, 0.0036], ["Ga", 0.8299, 0.1607, 0.9989], ["N", 0.1654, 0.6711, 0.01], ["N", 0.3368, 0.999, 0.0137], ["N", 0.1603, 0.1595, 0.0121], ["N", 0.3253, 0.4997, 0.0121], ["N", 0.5089, 0.8358, 0.0097], ["N", 0.4941, 0.3341, 0.0126], ["N", 0.6593, 0.6571, 0.0167], ["N", 0.8334, 0.0015, 0.0161], ["N", 0.6694, 0.1769, 0.012], ["N", 0.834, 0.5086, 0.0127], ["N", 0.0058, 0.8309, 0.0157], ["N", 0.9969, 0.329, 0.0124], ["Ga", 0.1664, 0.6672, 0.0509], ["Ga", 0.3337, 0.9979, 0.0533], ["Ga", 0.1658, 0.1677, 0.0534], ["Ga", 0.332, 0.5007, 0.0518], ["Ga", 0.5003, 0.833, 0.0513], ["Ga", 0.5015, 0.3355, 0.0529], ["Ga", 0.6653, 0.665, 0.0549], ["Ga", 0.8323, 0.0012, 0.0549], ["Ga", 0.6672, 0.1685, 0.0518], ["Ga", 0.8339, 0.5006, 0.0525], ["Ga", 0.0016, 0.8318, 0.0547], ["Ga", 0.9996, 0.3327, 0.052], ["N", 0.0, 0.5, 0.066], ["N", 0.1667, 0.8333, 0.066], ["N", 0.0, 0.0, 0.066], ["N", 0.1667, 0.3333, 0.066], ["N", 0.3333, 0.6667, 0.066], ["N", 0.3333, 0.1667, 0.066], ["N", 0.5, 0.5, 0.066], ["N", 0.6667, 0.8333, 0.066], ["N", 0.5, 0.0, 0.066], ["N", 0.6667, 0.3333, 0.066], ["N", 0.8333, 0.6667, 0.066], ["N", 0.8333, 0.1667, 0.066], ["Ga", 0.0, 0.5, 0.106], ["Ga", 0.1667, 0.8333, 0.106], ["Ga", 0.0, 0.0, 0.106], ["Ga", 0.1667, 0.3333, 0.106], ["Ga", 0.3333, 0.6667, 0.106], ["Ga", 0.3333, 0.1667, 0.106], ["Ga", 0.5, 0.5, 0.106], ["Ga", 0.6667, 0.8333, 0.106], ["Ga", 0.5, 0.0, 0.106], ["Ga", 0.6667, 0.3333, 0.106], ["Ga", 0.8333, 0.6667, 0.106], ["Ga", 0.8333, 0.1667, 0.106], ["N", 0.1667, 0.6667, 0.119], ["N", 0.3333, 1.0, 0.119], ["N", 0.1667, 0.1667, 0.119], ["N", 0.3333, 0.5, 0.119], ["N", 0.5, 0.8333, 0.119], ["N", 0.5, 0.3333, 0.119], ["N", 0.6667, 0.6667, 0.119], ["N", 0.8333, 1.0, 0.119], ["N", 0.6667, 0.1667, 0.119], ["N", 0.8333, 0.5, 0.119], ["N", 0.0, 0.8333, 0.119], ["N", 1.0, 0.3333, 0.119], ["Ga", 0.1667, 0.6667, 0.1589], ["Ga", 0.3333, 1.0, 0.1589], ["Ga", 0.1667, 0.1667, 0.1589], ["Ga", 0.3333, 0.5, 0.1589], ["Ga", 0.5, 0.8333, 0.1589], ["Ga", 0.5, 0.3333, 0.1589], ["Ga", 0.6667, 0.6667, 0.1589], ["Ga", 0.8333, 1.0, 0.1589], ["Ga", 0.6667, 0.1667, 0.1589], ["Ga", 0.8333, 0.5, 0.1589], ["Ga", 0.0, 0.8333, 0.1589], ["Ga", 1.0, 0.3333, 0.1589], ["N", 0.0, 0.5, 0.172], ["N", 0.1667, 0.8333, 0.172], ["N", 0.0, 0.0, 0.172], ["N", 0.1667, 0.3333, 0.172], ["N", 0.3333, 0.6667, 0.172], ["N", 0.3333, 0.1667, 0.172], ["N", 0.5, 0.5, 0.172], ["N", 0.6667, 0.8333, 0.172], ["N", 0.5, 0.0, 0.172], ["N", 0.6667, 0.3333, 0.172], ["N", 0.8333, 0.6667, 0.172], ["N", 0.8333, 0.1667, 0.172], ["Ga", 0.0, 0.5, 0.2119], ["Ga", 0.1667, 0.8333, 0.2119], ["Ga", 0.0, 0.0, 0.2119], ["Ga", 0.1667, 0.3333, 0.2119], ["Ga", 0.3333, 0.6667, 0.2119], ["Ga", 0.3333, 0.1667, 0.2119], ["Ga", 0.5, 0.5, 0.2119], ["Ga", 0.6667, 0.8333, 0.2119], ["Ga", 0.5, 0.0, 0.2119], ["Ga", 0.6667, 0.3333, 0.2119], ["Ga", 0.8333, 0.6667, 0.2119], ["Ga", 0.8333, 0.1667, 0.2119], ["N", 0.1667, 0.6667, 0.225], ["N", 0.3333, 1.0, 0.225], ["N", 0.1667, 0.1667, 0.225], ["N", 0.3333, 0.5, 0.225], ["N", 0.5, 0.8333, 0.225], ["N", 0.5, 0.3333, 0.225], ["N", 0.6667, 0.6667, 0.225], ["N", 0.8333, 1.0, 0.225], ["N", 0.6667, 0.1667, 0.225], ["N", 0.8333, 0.5, 0.225], ["N", 0.0, 0.8333, 0.225], ["N", 1.0, 0.3333, 0.225], ["H", 0.3333, 1.0, 0.2458], ["H", 0.1667, 0.1667, 0.2458], ["H", 0.3333, 0.5, 0.2458], ["H", 0.5, 0.8333, 0.2458], ["H", 0.6667, 0.6667, 0.2458], ["H", 0.6667, 0.1667, 0.2458], ["H", 0.8333, 0.5, 0.2458], ["H", 0.0, 0.8333, 0.2458], ["H", 1.0, 0.3333, 0.2458], ["O", 0.1762, 0.2302, 0.853], ["O", 0.9333, 0.0539, 0.9093], ["La", 0.4668, 0.1976, 0.6315], ["O", 0.0435, 0.0178, 0.7815], ["La", 0.1969, 0.802, 0.6913], ["O", 0.8807, 0.638, 0.9095], ["O", 0.518, 0.5567, 0.9643], ["O", 0.5506, 0.607, 0.8009], ["O", 0.6966, 0.0591, 0.6715], ["O", 0.2041, 0.503, 0.9005], ["La", 0.509, 0.8099, 0.7251], ["La", 0.3431, 0.4178, 0.8256], ["O", 0.324, 0.3874, 0.6657], ["O", 0.2052, 0.7891, 0.9016], ["La", 0.0296, 0.2667, 0.8864], ["La", 0.5397, 0.0899, 0.7681], ["O", 0.8849, 0.3636, 0.9018], ["La", 0.1948, 0.4598, 0.6962], ["O", 0.9617, 0.9922, 0.6682], ["La", 0.2321, 0.1333, 0.7508], ["O", 0.0141, 0.3434, 0.6623], ["O", 0.8659, 0.8204, 0.8496], ["Ca", 0.733, 0.6091, 0.8254], ["O", 0.4537, 0.8352, 0.7674], ["O", 0.842, 0.1567, 0.6122], ["O", 0.7204, 0.5714, 0.7218], ["Ca", 0.0612, 0.8768, 0.6316], ["O", 0.2185, 0.6453, 0.7217], ["O", 0.7928, 0.0897, 0.9642], ["Ca", 0.367, 0.2321, 0.8782], ["O", 0.7159, 0.353, 0.6109], ["Ca", 0.23, 0.7965, 0.7573], ["La", 0.7511, 0.88, 0.8812], ["O", 0.352, 0.9999, 0.662], ["Ca", 0.5363, 0.1152, 0.6967], ["O", 0.5871, 0.99, 0.9099], ["O", 0.9507, 0.3611, 0.7312], ["La", 0.059, 0.5437, 0.8217], ["La", 0.0661, 0.5829, 0.925], ["O", 0.1197, 0.242, 0.7262], ["La", 0.0656, 0.0674, 0.9446], ["O", 0.5281, 0.472, 0.6113], ["La", 0.8552, 0.7812, 0.6959], ["La", 0.5454, 0.4896, 0.7614], ["O", 0.8425, 0.1191, 0.8576], ["La", 0.1124, 0.5536, 0.6279], ["O", 0.2992, 0.593, 0.8314], ["O", 0.5144, 0.0457, 0.6084], ["O", 0.9811, 0.0024, 0.6104], ["Ca", 0.3028, 0.9773, 0.8237], ["O", 0.5331, 0.0394, 0.8152], ["O", 0.4798, 0.2675, 0.7354], ["O", 0.7715, 0.8876, 0.7269], ["La", 0.9023, 0.5406, 0.7427], ["Ca", 0.3165, 0.7141, 0.8715], ["Ca", 0.0274, 0.7719, 0.87], ["O", 0.4303, 0.5516, 0.7257], ["O", 0.5389, 0.4292, 0.8524], ["La", 0.1206, 0.2136, 0.6393], ["O", 0.9582, 0.4518, 0.9625], ["O", 0.8791, 0.5449, 0.8468], ["O", 0.246, 0.1388, 0.9171], ["La", 0.7324, 0.4524, 0.883], ["O", 0.2647, 0.6593, 0.6625], ["O", 0.881, 0.6994, 0.6077], ["La", 0.1409, 0.4088, 0.7617], ["O", 0.3751, 0.9364, 0.7212], ["La", 0.5263, 0.8066, 0.8116], ["O", 0.0569, 0.328, 0.8038], ["La", 0.582, 0.8612, 0.9451], ["O", 0.6209, 0.3216, 0.6687], ["O", 0.1657, 0.9202, 0.9634], ["O", 0.6593, 0.0745, 0.7307], ["La", 0.7754, 0.9508, 0.6376], ["Ca", 0.7858, 0.2536, 0.6457], ["La", 0.7434, 0.5475, 0.6378], ["O", 0.3279, 0.6584, 0.6088], ["O", 0.82, 0.8136, 0.9757], ["Ca", 0.4483, 0.5843, 0.6355], ["O", 0.316, 0.3351, 0.7783], ["Ca", 0.3938, 0.8593, 0.6322], ["O", 0.646, 0.6519, 0.6665], ["La", 0.5165, 0.433, 0.6957], ["O", 0.7621, 0.9268, 0.7975], ["O", 0.7851, 0.5836, 0.7796], ["La", 0.6004, 0.0873, 0.8638], ["La", 0.9666, 0.0954, 0.8203], ["O", 0.1561, 0.3783, 0.6084], ["O", 0.0307, 0.7867, 0.7292], ["O", 0.2706, 0.1498, 0.6095], ["La", 0.3512, 0.9996, 0.9222], ["O", 0.0784, 0.584, 0.7756], ["O", 0.1836, 0.7988, 0.61], ["La", 0.7275, 0.2382, 0.9385], ["O", 0.9733, 0.6963, 0.664], ["O", 0.6143, 0.7912, 0.6101], ["Ca", 0.3336, 0.494, 0.9376], ["O", 0.1756, 0.763, 0.839], ["La", 0.8688, 0.1347, 0.7108], ["Ca", 0.7187, 0.621, 0.9428], ["O", 0.3316, 0.6799, 0.9582], ["O", 0.499, 0.0256, 0.9614], ["O", 0.3722, 0.0442, 0.8662], ["O", 0.5456, 0.8532, 0.8583], ["O", 0.6673, 0.3832, 0.9618], ["O", 0.3114, 0.0097, 0.7774], ["La", 0.8466, 0.8327, 0.7683], ["O", 0.6256, 0.7239, 0.9165], ["O", 0.5691, 0.2412, 0.9023], ["O", 0.1703, 0.3027, 0.9611]]}, "definitions": "The barrier for holes is the channel's valence edge less the insulator's, and that for electrons is the insulator's conduction edge less the channel's. By our own rule, the glass's valence edge passes over one filled level for every 20 anions, which in oxides usually puts it 0.2 to 0.7 eV under the highest, and with nitrogen can put it further. Its conduction edge passes over up to as many empty levels that are spread over fewer than ten atoms.", "run_times": ["r²SCAN and HSE06 on the channel's crystal (4 atoms): 11 s on 16 vCPUs (Intel Xeon).", "melt, quench and vibrations of the glass with PET-MAD, 6 runs (94 atoms): 1,163 to 2,725 s each on 4 vCPUs (AMD EPYC, Intel Xeon).", "r²SCAN relaxation of the glass in the DFT code, 6 runs (94 atoms): 136 to 873 s each on 16 vCPUs (AMD EPYC, Intel Xeon).", "levels of the glass in the DFT code, once with HSE06 and twice with dielectric-dependent PBE0, 6 runs (94 atoms): 455 to 808 s each on 16 vCPUs (AMD EPYC, Intel Xeon).", "melt and quench of the insulator on the channel with PET-MAD, 10 runs (278 atoms): 1,250 to 2,015 s each on 16 vCPUs (AMD EPYC).", "r²SCAN relaxation of the stack in the DFT code, 10 runs (368 atoms): 431 to 1,624 s each on 16 vCPUs (AMD EPYC, Intel Xeon)."]}